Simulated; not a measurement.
{"formula": "TaPdCu", "space_group": "P-6m2", "property": "relaxed structure and formation energy", "method": {"name": "r²SCAN", "program": "dft", "known_error": "On alloys and other crystals with few anions or none in our tests, it missed measured formation enthalpies by 0.05 eV per atom and volumes by 1.5% on average. Its competing phases and elements may have used any of our builds. Put on one zero, their energies agreed within 0.13 meV per atom in nine of ten, but about one magnetic run in fifty ended in another state."}, "notes": ["A learned potential took the relaxation's first steps, and DFT finished it. No distortion of lower symmetry was looked for, except any that an order of spins or orbitals brings, so the crystal may be unstable against one.", "The values with spin–orbit coupling rest on a further run, with no atom moved. All the others leave it out.", "The hull is built from a list of measured and predicted phases of these elements, in the same method. Most of those were relaxed by a learned potential and then loosely by DFT, which in a few left the potential's cell as it was.", "In our tests the cohesive energies of 22 transition metals missed by 0.4 eV per atom on average, and a compound carries its elements' errors in proportion.", "The states at the Fermi level are averaged over about 0.1 eV.", "The formation energy is relative to bcc Ta, fcc Pd (ferromagnetic in r²SCAN, unlike the real metal; the moments lower that metal by about 10 meV per Pd atom) and fcc Cu.", "Our list of phases has no other structure of this formula, so none was compared."], "values": {"formation_energy_eV_per_atom": -0.155, "energy_above_hull_meV_per_atom": 94, "cohesive_energy_eV_per_atom": 5.47, "band_gap_eV": 0.0, "states_at_fermi_level_per_eV_per_atom": 0.69, "unenhanced_sommerfeld_coefficient_mJ_per_K2_per_mol_of_atoms": 1.62, "density_g_per_cm3": 13.27, "volume_Å3_per_atom": 14.63, "magnetic_order": "none", "formation_energy_with_spin_orbit_eV_per_atom": -0.151, "band_gap_with_spin_orbit_eV": 0.0, "states_at_fermi_level_with_spin_orbit_per_eV_per_atom": 0.69, "dimensions_of_bonding": 3, "is_polar": false, "nearest_neighbours_Å": {"Pd–Cu": 2.5, "Ta–Ta": 2.69}, "neighbours": {"Ta": "2 Ta at 2.69 Å, 6 Pd at 2.84 Å and 6 Cu at 2.84 Å", "Pd": "3 Cu at 2.50 Å, 2 Pd at 2.69 Å and 6 Ta at 2.84 Å", "Cu": "3 Pd at 2.50 Å, 2 Cu at 2.69 Å and 6 Ta at 2.84 Å"}, "lowest_mixture_of_other_formulas": [{"formula": "TaPd", "space_group": "P4/nmm", "share_of_atoms": 0.667, "formation_energy_eV_per_atom": -0.374, "structure_is_from": "the Materials Project"}, {"formula": "Cu", "share_of_atoms": 0.333}], "energy_above_that_mixture_meV_per_atom": 94}, "structure": {"cell": {"a": 4.337, "c": 2.694}, "sites": [["Ta", "1a", 0, 0, 0], ["Pd", "1d", "1/3", "2/3", 0.5], ["Cu", "1f", "2/3", "1/3", 0.5]], "relaxed_in": "r²SCAN", "before_relaxation": {"source": "a calculated one from the Alexandria database", "space_group": "P-6m2", "cell": {"a": 4.375, "c": 2.722}, "sites": [["Ta", "1a", 0, 0, 0], ["Pd", "1d", "1/3", "2/3", 0.5], ["Cu", "1f", "2/3", "1/3", 0.5]]}}, "notes_on_the_results": {"notes": ["No lower state came from starting with parallel or opposed spins."]}, "run_times": {"relaxation_and_ground_state": ["The learned potential PET-MAD, first guess at the structure, which DFT may not use (3 atoms): 13 s on 4 vCPUs (Intel Xeon).", "r²SCAN single point, 10 runs: from 5 s (3 atoms, 832 k-points, light settings) to 20 s (6 atoms, 512 k-points, spin-polarised, light settings) on 4 vCPUs (AMD EPYC), summing to 91 s.", "r²SCAN relaxation, 2 runs (3 atoms): 10 s (1,134 k-points, 6 steps) and 17 s (5,625 k-points, 5 steps) on 4 vCPUs (AMD EPYC).", "r²SCAN single point with band energies (3 atoms, 1,215 k-points, bands at 363 k-points): 10 s on 4 vCPUs (AMD EPYC).", "r²SCAN single point with density of states (3 atoms, 3,549 k-points): 12 s on 4 vCPUs (AMD EPYC).", "r²SCAN+SOC single point with density of states (3 atoms, 3,549 k-points): 13 s on 16 vCPUs (AMD EPYC).", "Together these used 14 vCPU-minutes."]}}